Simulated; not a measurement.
{"formula": "Ti3AsTe3", "space_group": "P6_3/m", "property": "band gap", "method": {"name": "HSE06, without phonons or spin–orbit coupling", "program": "dft", "known_error": "In our tests HSE06 left no gap in two magnets that are measured to have one of about 1 eV or more."}, "notes": ["The calculation keeps the crystal's symmetry, so it could miss a gap that needs orbitals or charges to order, or atoms to pair."], "caution": "The crystal's structure or ground state is in some doubt; see the notes after the results.", "structure": {"cell": {"a": 10.418, "c": 3.71}, "sites": [["Ti", "6h", 0.5037, 0.1448, 0.25], ["As", "2c", "1/3", "2/3", 0.25], ["Te", "6h", 0.3427, 0.2991, 0.25]], "relaxed_in": "r²SCAN+rVV10", "starting_structure": "a guess, made by putting other elements into another crystal's structure, and relaxing or resizing it with learned potentials"}, "values": {"band_gap_eV": 0.0, "sizes_of_the_largest_moments_within_atomic_spheres_μB": {"Ti": 0.68}}, "ground_state": {"method": "r²SCAN+rVV10", "program": "dft", "energy_above_hull_meV_per_atom": 1, "band_gap_eV": 0.0, "band_gap_with_spin_orbit_eV": 0.0, "magnetic_order": "ferromagnetic", "kind_of_order_is_decided_in_this_method": false}, "notes_on_the_results": {"notes": ["Neither spin has a gap at the Fermi level in HSE06.", "The remaining notes are on the crystal's structure and ground state.", "The magnetic order is undecided, since the lowest states are too close to rank with confidence. DFT often gives a metal weak moments that the real one lacks, so this one's may not be real.", "In its magnetic order, a distortion strains the crystal by up to 0.5% and shifts atoms by up to 0.03 Å, which is averaged out in the structure that is given."]}, "run_times": {"this_property": ["HSE06 single point with band energies, 2 runs (14 atoms, 70 k-points, bands at 16 k-points, spin-polarised): 2.5 to 4.8 min each on 32 vCPUs (AMD EPYC).", "PBEsol+U single point, 6 runs (14 atoms, 12 k-points, spin-polarised): 10 to 33 s each on 4 vCPUs (AMD EPYC), summing to 2.1 min.", "PBEsol+U search for the lowest filling of the orbitals (14 atoms, 12 k-points, spin-polarised, light settings): 7.7 min on 4 vCPUs (AMD EPYC).", "Together these used 4.6 vCPU-hours."]}}